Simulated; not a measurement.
{"material": "R-3m SrSn₂As₂(0001) on I4/mmm WSi₂(101)", "family": "joints between two conductors", "design": {"substrate": "WSi2", "film": "SrSn2As2", "fit": 1}, "method": "One abrupt interface between two stoichiometric slabs in vacuum, at 0 K, with the film strained to the substrate. Indices are on the axes of each space group's standard setting. Each crystal was relaxed beforehand in r²SCAN+rVV10 in VASP. The learned potential PET-MAD ranked its faces and endings, and with D3 chose the arrangement, and but for magnetic metals and some other magnets set the film's thinning and inner displacements and each slab's far face, which DFT holds as they are. r²SCAN+rVV10 in our DFT code (PAW, 480 eV, dipole correction) relaxed up to 6 Å on each side of the interface, and the same atoms of each slab alone, for up to three pairs of endings. The values are those of the pair with the highest work of separation less the cost of its two cuts, which is the potential's less what the bare slabs gain in DFT.", "check_against_measurements": {"summary": "The works were compared with published values for 30 pairs. The 6 pairs of solid elements, whose values rest on estimated surface energies, were 0.27 J/m² off (root mean square), but the 24 of a metal on a carbide, nitride or boride, mostly measured as liquid drops and then raised by 28% (the median by which the solid metals' calculated surface energies exceed their liquids' measured surface tensions), were 1.3 J/m² too high on average, and their differences hardly beat predicting none (1.15 against 1.26 J/m²). The work functions of 41 faces, nearly all of elements, were 0.31 eV off, and 0.11 eV too low on average. Works between other compounds, and the distance, are unchecked. About a fifth of the library was added after this comparison: most of its magnets, ordered alloys and semimetals, every crystal of over 24 atoms, and those with Pr, Nd or a noble gas.", "properties": {"work of separation": {"bar": "missed, with an error in a change of 1.18 J/m², against a bar of 0.45 and 1.44 for predicting no change", "least_change_taken_as_resolved": "1.45 J/m²"}, "contact potential": {"bar": "missed, with an error in a change of 0.41 eV, against a bar of 0.30 and 0.82 for predicting no change", "least_change_taken_as_resolved": "0.45 eV"}}}, "warnings": ["Nothing tests how far the two crystals would react in time, or whether this interface could be grown. Other faces, endings or oxygen contents can give very different values."], "caution": "Some of these results are doubtful; see the notes after them.", "substrate": {"formula": "WSi2", "space_group": "I4/mmm", "lattice_lengths_A": [3.204, 3.204, 7.795], "face": "(101)", "cells_in_the_ending": 1, "outer_planes_before_relaxing": "Si, W at 1.0 Å, Si at 2.0 Å, Si at 3.0 Å", "on_the_relaxed_bare_face": "each element's outermost atom lies at a depth of 0.0 Å for Si and 1.0 Å for W", "bare_work_function_eV": 5.19}, "film": {"formula": "SrSn2As2", "space_group": "R-3m", "lattice_lengths_A": [4.23, 4.23, 26.685], "face": "(0001)", "cells_in_the_ending": 1, "outer_planes_before_relaxing": "Sn, As at 1.4 Å", "on_the_relaxed_bare_face": "each element's outermost atom lies at a depth of 0.0 Å for Sn, 1.4 Å for As and 3.4 Å for Sr", "note": "The lattice lengths are the unstrained crystal's, and the bare levels the strained film's.", "bare_work_function_eV": 3.7}, "fit": "8 cells of SrSn₂As₂(0001) on 9 of WSi₂(101), with [1-210] along [10-1], in 121.5 Å² and 188 atoms; the film is strained by −0.4% and −1.6% in the plane and +1.2% along its normal", "values": {"work_of_separation_J_per_m2": 0.88, "shortest_distance_across_A": 2.61, "contact_potential_eV": -1.48}, "standard_errors": {"contact_potential_eV": 0.22}, "definitions": {"work_of_separation_J_per_m2": "The energy to part the interface into two relaxed slabs, with the film still strained.", "shortest_distance_across_A": "The shortest distance between an atom of the substrate and one of the film.", "contact_potential_eV": "The film's work function less the substrate's, on the bare faces that join.", "standard_errors": "Rough allowances for tied endings, a field in a slab, charge in r²SCAN's bands or a semimetal's gap on the k-mesh. They aren't statistical, and leave out the method's own error."}, "search": ["the learned potential PET-MAD, with D3's dispersion, relaxed 32 placings, and has a work of separation of 1.15 J/m² for this one", "WSi₂ ends, before relaxing and in one cell of its face, in Si, W at 1.0 Å, Si at 2.0 Å, Si at 3.0 Å", "SrSn₂As₂ ends, before relaxing and in one cell of its face, in Sn, As at 1.4 Å"], "other_endings": [], "bonding": "shortest distance across 2.61 Å (Sn–Si, the film's atom first); contacts within 1.17 times their covalent radii and 0.7 Å of both atoms' shortest: Sn–Si 6.6 per nm² at 2.61–2.89 Å, Sn–W 4.9 per nm² at 2.88–3.11 Å", "structure": {"cell_A": [[0.0, 8.428, 0.0], [-14.416, 4.214, 0.0], [0.0, 0.0, 43.2]], "symbols": "Si W Si Si W Si Si W Si Si W Si Si W Si Si W Si Si W Si Si W Si Si W Si Si W Si Si W Si Si W Si Si W Si Si W Si Si W Si Si W Si Si W Si Si W Si Si W Si Si W Si Si W Si Si W Si Si W Si Si W Si Si W Si Si W Si Si W Si Si W Si Si W Si Si W Si Si W Si Si W Si Si W Si Si W Si Si W Si Si W Si Sn As Sr As Sn Sn As Sr As Sn Sn As Sr As Sn Sn As Sr As Sn Sn As Sr As Sn Sn As Sr As Sn Sn As Sr As Sn Sn As Sr As Sn Sn As Sr As Sn Sn As Sr As Sn Sn As Sr As Sn Sn As Sr As Sn Sn As Sr As Sn Sn As Sr As Sn Sn As Sr As Sn Sn As Sr As Sn", "substrate_atoms": 108, "positions_from_the_learned_potential_A": [[-11.21, 11.48, 7.4], [-11.21, 9.04, 8.35], [-9.61, 10.83, 9.24], [-11.21, 4.21, 10.23], [-11.21, 10.22, 11.26], [-9.61, 3.59, 12.22], [-9.61, 9.62, 13.21], [-11.21, 11.43, 14.2], [-11.21, 9.01, 15.21], [-9.6, 10.83, 16.16], [-12.79, 8.41, 17.13], [-11.17, 10.19, 17.97], [-9.61, 7.27, 7.4], [-9.61, 4.83, 8.35], [-8.01, 6.61, 9.24], [-9.61, 8.42, 10.23], [-9.61, 6.01, 11.26], [-8.01, 7.8, 12.22], [-8.01, 5.41, 13.2], [-9.62, 7.21, 14.2], [-9.62, 4.8, 15.19], [-8.0, 6.59, 16.14], [-11.23, 4.19, 17.17], [-9.57, 5.88, 17.96], [-8.01, 3.05, 7.4], [-8.01, 9.04, 8.35], [-6.4, 2.4, 9.24], [-8.01, 4.21, 10.23], [-8.01, 10.22, 11.26], [-6.41, 3.59, 12.22], [-6.41, 9.62, 13.2], [-8.01, 2.99, 14.17], [-8.01, 9.0, 15.19], [-6.4, 2.4, 16.13], [-9.57, 8.39, 17.16], [-7.95, 10.19, 17.99], [-6.4, 7.27, 7.4], [-6.4, 4.83, 8.35], [-4.8, 6.61, 9.24], [-6.41, 8.42, 10.23], [-6.41, 6.01, 11.26], [-4.8, 7.8, 12.22], [-4.8, 5.41, 13.21], [-6.4, 7.2, 14.17], [-6.4, 4.8, 15.18], [-4.81, 6.61, 16.2], [-8.0, 4.19, 17.03], [-6.44, 5.91, 18.01], [-4.8, 3.05, 7.4], [-4.8, 9.04, 8.35], [-3.2, 2.4, 9.24], [-4.8, 4.21, 10.23], [-4.81, 1.79, 11.26], [-3.2, 3.59, 12.22], [-3.2, 1.2, 13.21], [-4.8, 3.0, 14.19], [-4.8, 9.0, 15.19], [-3.23, 2.39, 16.2], [-6.42, 8.4, 17.04], [-4.95, 1.75, 18.0], [-3.2, 7.27, 7.4], [-3.2, 4.83, 8.35], [-1.6, 6.61, 9.24], [-3.2, 8.42, 10.23], [-3.2, 6.01, 11.26], [-1.6, 7.8, 12.22], [-1.6, 5.41, 13.21], [-3.21, 7.21, 14.19], [-3.2, 4.8, 15.2], [-1.6, 6.62, 16.16], [-4.81, 4.2, 17.15], [-3.12, 5.94, 17.99], [-1.6, 3.05, 7.4], [-1.6, 0.61, 8.35], [-14.41, 6.61, 9.24], [-1.6, 4.21, 10.23], [-1.6, 1.79, 11.26], [-14.42, 7.8, 12.22], [-0.0, 1.2, 13.21], [-1.61, 2.99, 14.18], [-1.61, 0.58, 15.2], [-14.41, 6.61, 16.18], [-3.24, 8.4, 17.16], [-1.6, 1.72, 17.97], [-14.41, 11.48, 7.4], [-14.41, 9.04, 8.35], [-12.81, 10.83, 9.24], [-14.41, 12.64, 10.23], [-14.42, 10.22, 11.26], [-12.81, 12.02, 12.22], [-12.81, 9.62, 13.21], [-14.42, 11.42, 14.18], [-0.0, 4.79, 15.2], [-12.81, 10.83, 16.18], [-1.61, 4.18, 17.07], [-0.02, 5.94, 17.99], [-12.81, 7.27, 7.4], [-12.81, 4.83, 8.35], [-11.21, 6.61, 9.24], [-12.81, 8.42, 10.23], [-12.81, 6.01, 11.26], [-11.21, 7.8, 12.22], [-11.22, 5.41, 13.21], [-12.81, 7.21, 14.2], [-12.82, 4.8, 15.2], [-11.22, 6.61, 16.21], [-0.01, 8.4, 17.05], [-12.92, 5.95, 18.06], [-7.78, 10.58, 35.8], [-5.37, 2.15, 34.4], [-6.57, 8.47, 32.45], [-7.76, 10.58, 30.46], [-8.96, 8.47, 29.08], [-6.55, 8.47, 26.81], [-7.75, 10.58, 25.43], [-5.34, 2.2, 23.5], [-6.37, 8.56, 21.39], [-7.72, 2.37, 20.5], [-11.38, 4.25, 35.8], [-8.98, 4.26, 34.4], [-10.17, 10.58, 32.45], [-11.36, 4.26, 30.46], [-12.56, 10.58, 29.08], [-10.16, 10.57, 26.81], [-11.36, 4.26, 25.43], [-8.97, 4.27, 23.39], [-10.24, 10.49, 21.35], [-11.33, 4.19, 19.99], [-0.57, 2.15, 35.8], [-12.58, 6.36, 34.4], [-13.77, 4.26, 32.45], [-0.55, 2.15, 30.46], [-1.75, 8.47, 29.08], [-13.76, 4.25, 26.81], [-0.54, 2.15, 25.43], [-12.52, 6.36, 23.53], [-13.66, 4.22, 21.53], [-0.38, 2.21, 20.26], [-4.17, 4.25, 35.8], [-1.77, 4.26, 34.4], [-2.96, 2.15, 32.45], [-4.15, 4.26, 30.46], [-5.36, 2.15, 29.08], [-2.95, 2.15, 26.81], [-4.15, 4.26, 25.43], [-1.77, 4.25, 23.5], [-2.92, 2.16, 21.42], [-4.35, 4.01, 19.93], [-7.78, 6.36, 35.8], [-5.37, 6.36, 34.4], [-6.57, 4.26, 32.45], [-7.76, 6.36, 30.46], [-8.96, 4.26, 29.08], [-6.55, 4.25, 26.81], [-7.75, 6.37, 25.43], [-5.35, 6.39, 23.5], [-6.49, 4.4, 21.53], [-7.96, 7.44, 19.51], [-11.38, 8.47, 35.8], [-8.98, 8.47, 34.4], [-10.17, 6.36, 32.45], [-11.36, 8.47, 30.46], [-12.56, 6.36, 29.08], [-10.16, 6.36, 26.81], [-11.36, 8.47, 25.43], [-8.94, 8.44, 23.37], [-10.23, 6.35, 21.26], [-11.6, 8.15, 19.76], [-0.57, 6.36, 35.8], [-12.58, 10.58, 34.4], [-13.77, 8.47, 32.45], [-0.55, 6.36, 30.46], [-1.75, 4.26, 29.08], [-13.76, 8.47, 26.81], [-0.54, 6.37, 25.43], [-12.51, 10.58, 23.57], [-13.7, 8.48, 21.65], [-0.5, 6.33, 20.48], [-4.17, 8.47, 35.8], [-1.77, 8.47, 34.4], [-2.96, 6.36, 32.45], [-4.15, 8.47, 30.46], [-5.36, 6.36, 29.08], [-2.95, 6.36, 26.81], [-4.15, 8.47, 25.43], [-1.76, 8.46, 23.45], [-3.02, 6.25, 21.33], [-3.92, 8.48, 19.95]], "relaxed_positions_A": [[-11.21, 11.48, 7.4], [-11.21, 9.04, 8.35], [-9.61, 10.83, 9.24], [-11.21, 4.21, 10.23], [-11.21, 10.22, 11.26], [-9.61, 3.59, 12.22], [-9.61, 9.62, 13.22], [-11.21, 11.43, 14.22], [-11.21, 9.0, 15.22], [-9.6, 10.82, 16.2], [-12.8, 8.37, 17.1], [-11.19, 10.13, 18.02], [-9.61, 7.27, 7.4], [-9.61, 4.83, 8.35], [-8.01, 6.61, 9.24], [-9.61, 8.42, 10.23], [-9.61, 6.01, 11.26], [-8.01, 7.8, 12.22], [-8.01, 5.4, 13.21], [-9.62, 7.21, 14.21], [-9.61, 4.79, 15.21], [-7.98, 6.59, 16.14], [-11.23, 4.17, 17.24], [-9.54, 5.89, 17.92], [-8.01, 3.05, 7.4], [-8.01, 9.04, 8.35], [-6.4, 2.4, 9.24], [-8.01, 4.21, 10.23], [-8.01, 10.22, 11.26], [-6.41, 3.59, 12.22], [-6.41, 9.62, 13.22], [-8.02, 2.99, 14.19], [-8.01, 9.0, 15.21], [-6.38, 2.39, 16.17], [-9.57, 8.38, 17.16], [-7.95, 10.15, 18.04], [-6.4, 7.27, 7.4], [-6.4, 4.83, 8.35], [-4.8, 6.61, 9.24], [-6.41, 8.42, 10.23], [-6.41, 6.01, 11.26], [-4.8, 7.8, 12.22], [-4.8, 5.41, 13.21], [-6.4, 7.2, 14.18], [-6.41, 4.79, 15.19], [-4.8, 6.6, 16.18], [-8.0, 4.16, 17.06], [-6.41, 5.92, 17.98], [-4.8, 3.05, 7.4], [-4.8, 9.04, 8.35], [-3.2, 2.4, 9.24], [-4.8, 4.21, 10.23], [-4.81, 1.79, 11.26], [-3.2, 3.59, 12.22], [-3.21, 1.19, 13.21], [-4.8, 3.0, 14.2], [-4.8, 9.0, 15.2], [-3.25, 2.38, 16.22], [-6.41, 8.37, 17.06], [-4.96, 1.73, 18.12], [-3.2, 7.27, 7.4], [-3.2, 4.83, 8.35], [-1.6, 6.61, 9.24], [-3.2, 8.42, 10.23], [-3.2, 6.01, 11.26], [-1.6, 7.8, 12.22], [-1.6, 5.41, 13.21], [-3.21, 7.21, 14.19], [-3.21, 4.79, 15.21], [-1.6, 6.61, 16.16], [-4.78, 4.2, 17.16], [-3.11, 5.94, 17.98], [-1.6, 3.05, 7.4], [-1.6, 0.61, 8.35], [-14.41, 6.61, 9.24], [-1.6, 4.21, 10.23], [-1.6, 1.79, 11.26], [-14.42, 7.8, 12.22], [0.0, 1.2, 13.22], [-1.61, 2.99, 14.19], [-1.61, 0.59, 15.2], [-14.42, 6.6, 16.19], [-3.22, 8.37, 17.16], [-1.63, 1.7, 17.95], [-14.41, 11.48, 7.4], [-14.41, 9.04, 8.35], [-12.81, 10.83, 9.24], [-14.41, 12.64, 10.23], [-14.42, 10.22, 11.26], [-12.81, 12.02, 12.22], [-12.81, 9.62, 13.22], [-14.41, 11.42, 14.2], [-0.01, 4.79, 15.2], [-12.82, 10.82, 16.2], [-1.61, 4.16, 17.08], [-0.03, 5.89, 17.99], [-12.81, 7.27, 7.4], [-12.81, 4.83, 8.35], [-11.21, 6.61, 9.24], [-12.81, 8.42, 10.23], [-12.81, 6.01, 11.26], [-11.21, 7.8, 12.22], [-11.21, 5.41, 13.22], [-12.81, 7.21, 14.21], [-12.81, 4.79, 15.23], [-11.23, 6.6, 16.21], [-0.02, 8.38, 17.07], [-12.9, 5.95, 18.06], [-7.75, 10.61, 35.9], [-5.34, 2.19, 34.5], [-6.54, 8.51, 32.56], [-7.73, 10.61, 30.56], [-8.93, 8.51, 29.19], [-6.52, 8.51, 26.91], [-7.72, 10.62, 25.54], [-5.31, 2.22, 23.55], [-6.45, 8.51, 21.56], [-7.68, 2.31, 20.58], [-11.35, 4.29, 35.9], [-8.95, 4.29, 34.5], [-10.14, 10.62, 32.56], [-11.33, 4.29, 30.56], [-12.53, 10.62, 29.19], [-10.13, 10.61, 26.91], [-11.33, 4.3, 25.54], [-8.9, 4.36, 23.5], [-10.12, 10.64, 21.62], [-11.24, 4.21, 20.11], [-0.54, 2.19, 35.9], [-12.55, 6.4, 34.5], [-13.74, 4.29, 32.56], [-0.52, 2.19, 30.56], [-1.72, 8.51, 29.19], [-13.73, 4.29, 26.91], [-0.51, 2.19, 25.54], [-12.51, 6.39, 23.62], [-13.62, 4.26, 21.61], [-0.36, 2.22, 20.22], [-4.14, 4.29, 35.9], [-1.74, 4.29, 34.5], [-2.93, 2.19, 32.56], [-4.12, 4.29, 30.56], [-5.32, 2.19, 29.19], [-2.92, 2.18, 26.91], [-4.12, 4.3, 25.54], [-1.72, 4.27, 23.56], [-2.9, 2.17, 21.47], [-4.32, 4.01, 20.0], [-7.75, 6.4, 35.9], [-5.34, 6.4, 34.5], [-6.54, 4.29, 32.56], [-7.73, 6.4, 30.56], [-8.93, 4.29, 29.19], [-6.52, 4.29, 26.91], [-7.72, 6.4, 25.54], [-5.29, 6.4, 23.57], [-6.48, 4.4, 21.57], [-7.99, 7.4, 19.55], [-11.35, 8.51, 35.9], [-8.95, 8.51, 34.5], [-10.14, 6.4, 32.56], [-11.33, 8.51, 30.56], [-12.53, 6.4, 29.19], [-10.13, 6.4, 26.91], [-11.33, 8.51, 25.54], [-8.93, 8.5, 23.49], [-10.26, 6.47, 21.36], [-11.6, 8.25, 19.82], [-0.54, 6.4, 35.9], [-12.55, 10.62, 34.5], [-13.74, 8.51, 32.56], [-0.52, 6.4, 30.56], [-1.72, 4.29, 29.19], [-13.73, 8.51, 26.91], [-0.51, 6.4, 25.54], [-12.47, 10.62, 23.63], [-13.66, 8.52, 21.65], [-0.48, 6.4, 20.51], [-4.14, 8.51, 35.9], [-1.74, 8.51, 34.5], [-2.93, 6.4, 32.56], [-4.12, 8.51, 30.56], [-5.32, 6.4, 29.19], [-2.92, 6.4, 26.91], [-4.12, 8.51, 25.54], [-1.73, 8.49, 23.49], [-2.93, 6.3, 21.5], [-4.01, 8.51, 20.03]], "largest_force_eV_per_A": 0.059}, "notes_on_the_results": {"warnings": ["SrSn₂As₂ has few states at its Fermi level, which its faces, strain or doping can therefore move, and it's calculated without spin–orbit coupling. On this k-mesh its slab shows a gap of 0.43 eV, within which that level is unsure, and the standard errors allow half of it.", "The joined cell has rearranged, moving an atom of Sn in SrSn₂As₂ by 1.2 Å, and another search could end elsewhere."]}, "run_times": ["structure search with the learned potential PET-MAD and D3 (188 atoms): 298 s on 16 vCPUs (AMD EPYC).", "r²SCAN+rVV10 relaxation of a slab in our DFT code, 3 runs (80 to 188 atoms): 104 to 818 s each on 16 vCPUs (Intel Xeon).", "r²SCAN+rVV10 single point of a slab in our DFT code (188 atoms): 905 s on 60 vCPUs (Intel Xeon).", "r²SCAN+rVV10 single point of a slab in our DFT code, 2 runs (80 to 108 atoms): 146 to 417 s each on 16 vCPUs (Intel Xeon)."]}